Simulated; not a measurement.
{"material": "Ni₃Si on CdTe(001)", "family": "metallic compounds on III–V and II–VI semiconductors", "design": {"semiconductor": "CdTe", "face": "(001)", "contact": "Ni3Si"}, "name": "Ni₃Si on CdTe(001)", "semiconductor": "CdTe", "semiconductor_face": "(001)", "contact": "Ni3Si", "contact_structure": "Cu₃Au type", "contact_space_group": "Pm-3m", "spin": "none, so any magnetic order is left out", "terminating_element": null, "segregated_element": null, "method": "Periodic cells of alternating semiconductor and contact, each with two interfaces and its own orientation of the contact, which takes the strain. The learned potential PET-MAD chose each cell's endings and arrangement. Our DFT code then relaxed all but the semiconductor's middle in r²SCAN (PAW, 480 eV). A barrier joins r²SCAN's Fermi level to the bulk's HSE06 band edges through the electrostatic potential in that middle, with spin–orbit coupling in the valence edge. It and the interface energy are means of the cell's two interfaces. The interface energy is against the bulk semiconductor and the strained contact, whose strain energy is the learned potential's, at the chemical potentials given, which are in the middle of any range that is left free, and against the pure element for any added atoms. That with no reservoir has each cell at the potentials that favour it least, of those that the two crystals allow. A relaxation has settled once its forces are under 0.12 eV/Å and the next step promises under 0.03 eV, or once they are under 0.35 eV/Å and two steps have gained under 0.03 eV.", "check_against_measurements": {"summary": "This method failed its comparison with measurements on such contacts. Against 47 published barriers of cleanly laid contacts on III–V crystals, nearly all pure metals and two on an antimony-covered face, it was 0.30 eV off (root mean square), and 0.19 eV too low on average. The difference between two contacts on one crystal was 0.22 eV off, which is worse than the 0.17 eV of predicting none, though the difference between two semiconductors under one metal did beat that. These compounds, the ordered alloys and interface energies are unchecked. So these values are this method's, and aren't known to be a real contact's.", "properties": {}}, "notes": ["with one cell, the barrier is that of the arrangement found, and another search could give a different one", "every interface is clean and at 0 K; the search lets the outer 3 to 4 Å of each crystal mix, which for a reactive metal can take up most or all of the contact, as that may be only 11 Å thick", "the search is short and can miss the lowest arrangement, and the barriers have no image lowering or band bending", "the k-mesh is shifted to leave out the zone's centre, so states at a band's very edge aren't sampled; a negative barrier means that the Fermi level lies in the band, and its size is rough", "VASP supplied the band edges' small steps from the k-mesh to the true extrema, and the spin–orbit shift", "the comparison with measurements above has no II–VI crystal; in a separate one, electron barriers on ZnS, ZnTe and CdTe were nearly 0.4 eV too low"], "caution": "Some of these results are doubtful; see the notes after them.", "electron_barrier_eV": 0.2, "hole_barrier_eV": 1.05, "hse06_band_gap_eV": 1.24, "interface_energy_J_per_m2": 1.23, "interface_energy_with_no_reservoir_J_per_m2": 1.94, "values_are": "means over the cells", "cells_without_a_result": 0, "barrier_standard_error_eV": 0.14, "barrier_standard_error_is": "from the 0.14 eV by which such a contact's cells usually scatter", "chemical_potentials_against_the_elements_eV": {"Cd": -0.57, "Te": -0.57, "Ni": -0.29, "Si": -0.87}, "cells": [{"contact_face": "(100)", "contact_strains_percent": [-0.2, -0.2], "area_angstrom2": 107.6, "formula": "Cd35Ni125Si36Te43", "electron_barrier_eV": 0.2, "hole_barrier_eV": 1.05, "interface_energy_J_per_m2": 1.23, "k_mesh": [4, 4, 1], "largest_force_eV_per_angstrom": 0.028, "relaxation_settled": true, "thickest_mixed_layer_angstrom": 0.0, "contact_atoms": 161, "contact_atoms_over_3.6_angstrom_from_the_semiconductors": 113, "structure_from_the_learned_potential": {"lattice_angstrom": [[4.639, 9.278, 0.0], [-9.278, 4.639, 0.0], [3.397, -1.489, 40.602]], "species": ["Ni", "Ni", "Ni", "Si", "Si", "Ni", "Ni", "Si", "Ni", "Ni", "Ni", "Ni", "Si", "Si", "Si", "Si", "Si", "Si", "Ni", "Ni", "Ni", "Ni", "Ni", "Ni", "Ni", "Ni", "Ni", "Ni", "Ni", "Ni", "Ni", "Ni", "Ni", "Ni", "Ni", "Te", "Te", "Te", "Te", "Te", "Te", "Cd", "Cd", "Cd", "Cd", "Cd", "Te", "Te", "Te", "Te", "Te", "Cd", "Cd", "Cd", "Cd", "Cd", "Te", "Te", "Te", "Te", "Te", "Cd", "Cd", "Cd", "Cd", "Cd", "Te", "Te", "Te", "Te", "Te", "Cd", "Cd", "Cd", "Cd", "Cd", "Te", "Te", "Te", "Te", "Te", "Cd", "Cd", "Cd", "Cd", "Cd", "Te", "Te", "Te", "Te", "Te", "Cd", "Cd", "Cd", "Cd", "Cd", "Te", "Te", "Te", "Te", "Te", "Cd", "Cd", "Cd", "Cd", "Cd", "Te", "Te", "Te", "Te", "Te", "Te", "Te", "Ni", "Ni", "Ni", "Ni", "Ni", "Ni", "Ni", "Ni", "Ni", "Ni", "Ni", "Ni", "Ni", "Ni", "Ni", "Ni", "Ni", "Ni", "Si", "Si", "Si", "Si", "Si", "Si", "Si", "Si", "Si", "Ni", "Ni", "Ni", "Ni", "Ni", "Ni", "Ni", "Ni", "Ni", "Ni", "Ni", "Ni", "Ni", "Ni", "Ni", "Ni", "Ni", "Ni", "Ni", "Ni", "Ni", "Ni", "Ni", "Ni", "Ni", "Ni", "Ni", "Ni", "Ni", "Ni", "Ni", "Ni", "Ni", "Ni", "Ni", "Ni", "Si", "Si", "Si", "Si", "Si", "Si", "Si", "Si", "Si", "Ni", "Ni", "Ni", "Ni", "Ni", "Ni", "Ni", "Ni", "Ni", "Ni", "Ni", "Ni", "Ni", "Ni", "Ni", "Ni", "Ni", "Ni", "Ni", "Ni", "Ni", "Ni", "Ni", "Ni", "Ni", "Ni", "Ni", "Si", "Si", "Si", "Si", "Si", "Si", "Si", "Si", "Si", "Ni", "Ni", "Ni", "Ni", "Ni", "Ni", "Ni", "Ni", "Ni", "Ni", "Ni", "Ni", "Ni", "Ni", "Ni", "Ni", "Ni", "Ni"], "cartesian_positions_angstrom": [[-4.491, 11.951, -14.841], [0.181, 5.772, -14.833], [1.708, 8.865, -14.826], [-2.17, 5.015, -14.818], [-6.789, 3.478, -14.804], [-1.322, 10.492, -14.783], [-4.446, 4.14, -14.798], [-3.699, 1.889, -14.804], [-6.02, 8.757, -14.77], [-1.46, 2.699, -14.778], [-7.547, 5.794, -14.765], [-2.989, 7.287, -14.762], [2.482, 6.511, -14.763], [-0.6, 8.102, -14.76], [-3.711, 9.623, -14.746], [-0.623, 0.382, -14.747], [0.915, 3.44, -14.72], [-5.224, 6.441, -14.637], [-2.939, 11.26, -13.174], [3.288, 8.064, -13.15], [-5.249, 10.397, -13.145], [-8.389, 4.202, -13.136], [-1.326, 6.574, -13.149], [-0.712, 4.308, -13.129], [-2.154, 8.925, -13.117], [0.18, 9.64, -13.101], [0.951, 7.279, -13.105], [1.648, 4.979, -13.099], [-2.216, 1.162, -13.085], [0.079, 1.958, -13.048], [-5.955, 4.792, -13.042], [-4.478, 8.024, -13.001], [-3.603, 5.506, -13.005], [-6.814, 7.262, -12.995], [-4.23, 2.966, -12.673], [-1.915, 3.007, -11.495], [-1.305, 10.747, -11.456], [-2.794, 7.253, -11.328], [1.84, 8.745, -11.287], [-7.618, 5.588, -11.288], [-6.097, 8.975, -11.268], [-4.491, 11.833, -11.099], [0.157, 5.79, -11.025], [-4.662, 4.702, -10.549], [-0.107, 9.367, -9.036], [-9.072, 4.894, -8.598], [-4.577, 11.503, -8.244], [-0.073, 6.739, -8.254], [-4.722, 6.81, -8.378], [-4.531, 2.656, -8.134], [0.029, 2.848, -8.08], [2.258, 6.933, -6.561], [-2.24, 2.34, -6.485], [-2.557, 6.895, -6.622], [-2.186, 11.603, -6.505], [-6.848, 6.957, -6.576], [2.32, 9.278, -4.92], [-2.32, 4.639, -4.92], [-2.32, 9.278, -4.92], [-6.959, 4.639, -4.92], [-6.959, 9.278, -4.92], [-4.639, 9.278, -3.28], [0.0, 0.0, -3.28], [0.0, 4.639, -3.28], [0.0, 9.278, -3.28], [-4.639, 4.639, -3.28], [-4.639, 11.598, -1.64], [0.0, 2.32, -1.64], [0.0, 6.959, -1.64], [0.0, 11.598, -1.64], [-4.639, 6.959, -1.64], [-2.32, 6.959, 0.0], [-2.32, 11.598, 0.0], [-6.959, 6.959, 0.0], [2.32, 6.959, 0.0], [-2.32, 2.32, 0.0], [-2.32, 9.278, 1.64], [-6.959, 4.639, 1.64], [-6.959, 9.278, 1.64], [2.32, 9.278, 1.64], [-2.32, 4.639, 1.64], [0.0, 4.639, 3.28], [0.0, 9.278, 3.28], [-4.639, 4.639, 3.28], [-4.639, 9.278, 3.28], [0.0, 0.0, 3.28], [0.0, 6.959, 4.92], [0.0, 11.598, 4.92], [-4.639, 6.959, 4.92], [-4.639, 11.598, 4.92], [0.0, 2.32, 4.92], [-6.966, 7.187, 6.449], [2.298, 7.049, 6.632], [-2.321, 2.356, 6.64], [-2.307, 6.885, 6.561], [-2.317, 11.331, 6.465], [-6.952, 4.624, 7.781], [-1.957, 4.648, 8.236], [1.971, 4.687, 8.245], [-2.048, 9.2, 8.283], [2.241, 9.282, 8.6], [-4.68, 9.237, 8.594], [-4.558, 4.45, 9.12], [0.221, 0.105, 9.559], [1.926, 8.953, 11.597], [-4.174, 4.248, 11.752], [-4.275, 12.058, 11.852], [0.507, 5.94, 11.863], [-1.247, 2.693, 11.882], [-2.688, 7.232, 11.89], [-0.905, 10.544, 11.892], [-7.172, 5.794, 11.886], [-5.701, 8.902, 11.912], [-1.844, 8.918, 13.625], [-0.321, 4.279, 13.645], [0.446, 1.956, 13.645], [-2.611, 11.252, 13.644], [2.005, 5.068, 13.68], [-1.082, 6.596, 13.689], [-8.044, 4.278, 13.682], [3.513, 8.168, 13.695], [-4.942, 10.475, 13.696], [-4.165, 8.128, 13.704], [-1.885, 1.158, 13.721], [1.245, 7.417, 13.716], [-6.502, 7.36, 13.709], [0.5, 9.687, 13.741], [-2.653, 3.504, 13.777], [-3.411, 5.786, 13.778], [-4.923, 2.745, 13.793], [-5.705, 5.029, 13.784], [-3.394, 9.697, 15.354], [-0.316, 0.409, 15.364], [1.229, 3.508, 15.359], [-0.307, 8.147, 15.37], [2.784, 6.608, 15.367], [-1.843, 5.048, 15.387], [-6.504, 3.498, 15.386], [-4.95, 6.597, 15.393], [-3.392, 1.949, 15.407], [0.452, 5.802, 15.411], [-4.156, 12.005, 15.413], [-5.726, 8.922, 15.413], [-1.034, 2.733, 15.427], [-2.6, 7.41, 15.425], [-1.133, 10.426, 15.425], [-7.322, 5.837, 15.426], [2.02, 8.912, 15.441], [-4.171, 4.275, 15.47], [0.457, 9.686, 17.137], [3.563, 8.137, 17.143], [-2.634, 11.232, 17.153], [-1.079, 6.596, 17.141], [2.01, 5.05, 17.132], [-4.176, 8.146, 17.132], [-2.619, 3.498, 17.146], [0.462, 1.957, 17.168], [-5.734, 5.054, 17.138], [-1.858, 8.915, 17.17], [1.236, 7.361, 17.135], [-4.949, 10.462, 17.132], [-3.397, 5.834, 17.142], [-0.306, 4.276, 17.154], [-6.498, 7.372, 17.132], [-4.957, 2.718, 17.138], [-1.85, 1.185, 17.146], [-8.046, 4.274, 17.144], [-1.081, 10.463, 18.886], [2.007, 8.913, 18.872], [-4.175, 12.0, 18.882], [-2.632, 7.368, 18.882], [0.469, 5.821, 18.878], [-5.721, 8.916, 18.874], [-4.178, 4.273, 18.869], [-1.084, 2.731, 18.89], [-7.264, 5.824, 18.88], [-0.306, 8.141, 18.875], [2.787, 6.593, 18.87], [-3.402, 9.687, 18.877], [-1.852, 5.052, 18.876], [1.243, 3.504, 18.875], [-4.946, 6.599, 18.869], [-3.4, 1.954, 18.875], [-0.306, 0.409, 18.878], [-6.494, 3.502, 18.874], [0.463, 9.684, 20.615], [3.554, 8.14, 20.607], [-2.628, 11.231, 20.621], [-1.081, 6.595, 20.613], [2.012, 5.048, 20.617], [-4.176, 8.14, 20.617], [-2.634, 3.504, 20.611], [0.466, 1.956, 20.618], [-5.718, 5.046, 20.606], [-1.855, 8.912, 20.619], [1.236, 7.365, 20.607], [-4.948, 10.457, 20.619], [-3.404, 5.82, 20.61], [-0.307, 4.281, 20.616], [-6.491, 7.368, 20.612], [-4.948, 2.727, 20.617], [-1.859, 1.179, 20.618], [-8.039, 4.275, 20.608], [-1.074, 10.451, 22.359], [1.999, 8.893, 22.348], [-4.178, 12.016, 22.341], [-2.625, 7.36, 22.349], [0.468, 5.832, 22.357], [-5.725, 8.905, 22.356], [-4.181, 4.276, 22.352], [-1.087, 2.741, 22.339], [-7.25, 5.816, 22.344], [-0.308, 8.133, 22.365], [2.784, 6.595, 22.35], [-3.396, 9.681, 22.355], [-1.856, 5.054, 22.35], [1.242, 3.506, 22.35], [-4.939, 6.59, 22.358], [-3.403, 1.958, 22.351], [-0.305, 0.408, 22.338], [-6.489, 3.502, 22.35], [0.471, 9.683, 24.094], [3.553, 8.14, 24.076], [-2.632, 11.231, 24.065], [-1.085, 6.579, 24.091], [2.001, 5.06, 24.096], [-4.163, 8.122, 24.091], [-2.622, 3.51, 24.092], [0.467, 1.956, 24.054], [-5.722, 5.053, 24.115], [-1.859, 8.888, 24.102], [1.234, 7.371, 24.136], [-4.943, 10.461, 24.064], [-3.402, 5.809, 24.082], [-0.32, 4.273, 24.083], [-6.494, 7.362, 24.093], [-4.946, 2.745, 24.093], [-1.854, 1.187, 24.044], [-8.033, 4.278, 24.077]]}, "structure_relaxed_in_r2scan": {"lattice_angstrom": [[4.639, 9.278, 0.0], [-9.278, 4.639, 0.0], [3.347, -1.49, 40.607]], "species": ["Ni", "Ni", "Ni", "Si", "Si", "Ni", "Ni", "Si", "Ni", "Ni", "Ni", "Ni", "Si", "Si", "Si", "Si", "Si", "Si", "Ni", "Ni", "Ni", "Ni", "Ni", "Ni", "Ni", "Ni", "Ni", "Ni", "Ni", "Ni", "Ni", "Ni", "Ni", "Ni", "Ni", "Te", "Te", "Te", "Te", "Te", "Te", "Cd", "Cd", "Cd", "Cd", "Cd", "Te", "Te", "Te", "Te", "Te", "Cd", "Cd", "Cd", "Cd", "Cd", "Te", "Te", "Te", "Te", "Te", "Cd", "Cd", "Cd", "Cd", "Cd", "Te", "Te", "Te", "Te", "Te", "Cd", "Cd", "Cd", "Cd", "Cd", "Te", "Te", "Te", "Te", "Te", "Cd", "Cd", "Cd", "Cd", "Cd", "Te", "Te", "Te", "Te", "Te", "Cd", "Cd", "Cd", "Cd", "Cd", "Te", "Te", "Te", "Te", "Te", "Cd", "Cd", "Cd", "Cd", "Cd", "Te", "Te", "Te", "Te", "Te", "Te", "Te", "Ni", "Ni", "Ni", "Ni", "Ni", "Ni", "Ni", "Ni", "Ni", "Ni", "Ni", "Ni", "Ni", "Ni", "Ni", "Ni", "Ni", "Ni", "Si", "Si", "Si", "Si", "Si", "Si", "Si", "Si", "Si", "Ni", "Ni", "Ni", "Ni", "Ni", "Ni", "Ni", "Ni", "Ni", "Ni", "Ni", "Ni", "Ni", "Ni", "Ni", "Ni", "Ni", "Ni", "Ni", "Ni", "Ni", "Ni", "Ni", "Ni", "Ni", "Ni", "Ni", "Ni", "Ni", "Ni", "Ni", "Ni", "Ni", "Ni", "Ni", "Ni", "Si", "Si", "Si", "Si", "Si", "Si", "Si", "Si", "Si", "Ni", "Ni", "Ni", "Ni", "Ni", "Ni", "Ni", "Ni", "Ni", "Ni", "Ni", "Ni", "Ni", "Ni", "Ni", "Ni", "Ni", "Ni", "Ni", "Ni", "Ni", "Ni", "Ni", "Ni", "Ni", "Ni", "Ni", "Si", "Si", "Si", "Si", "Si", "Si", "Si", "Si", "Si", "Ni", "Ni", "Ni", "Ni", "Ni", "Ni", "Ni", "Ni", "Ni", "Ni", "Ni", "Ni", "Ni", "Ni", "Ni", "Ni", "Ni", "Ni"], "cartesian_positions_angstrom": [[-4.426, 11.952, -14.825], [0.226, 5.784, -14.83], [1.733, 8.878, -14.804], [-2.111, 5.015, -14.84], [-6.708, 3.486, -14.766], [-1.259, 10.478, -14.749], [-4.409, 4.209, -14.796], [-3.665, 1.901, -14.817], [-5.978, 8.772, -14.757], [-1.391, 2.673, -14.794], [-7.507, 5.807, -14.771], [-2.956, 7.238, -14.739], [2.529, 6.522, -14.769], [-0.557, 8.088, -14.762], [-3.668, 9.618, -14.748], [-0.581, 0.371, -14.771], [0.946, 3.453, -14.743], [-5.203, 6.467, -14.701], [-2.869, 11.264, -13.149], [3.346, 8.072, -13.143], [-5.178, 10.395, -13.138], [-8.332, 4.21, -13.138], [-1.266, 6.57, -13.125], [-0.671, 4.297, -13.135], [-2.153, 8.883, -13.11], [0.194, 9.582, -13.037], [1.012, 7.278, -13.091], [1.683, 4.99, -13.096], [-2.206, 1.18, -13.093], [0.104, 1.943, -13.082], [-5.916, 4.936, -13.039], [-4.459, 7.953, -12.999], [-3.465, 5.355, -12.894], [-6.816, 7.298, -13.006], [-4.718, 2.792, -12.882], [-2.277, 3.2, -11.721], [-1.387, 10.574, -11.36], [-2.776, 7.186, -11.334], [1.899, 8.759, -11.295], [-7.645, 5.646, -11.308], [-6.056, 8.984, -11.298], [-4.428, 11.853, -11.118], [0.216, 5.772, -11.031], [-4.798, 4.732, -10.561], [-0.03, 9.369, -8.954], [-9.148, 4.86, -8.638], [-4.585, 11.464, -8.244], [-0.078, 6.732, -8.247], [-4.765, 6.818, -8.351], [-4.545, 2.692, -8.141], [-0.026, 2.826, -8.148], [2.258, 6.932, -6.579], [-2.239, 2.342, -6.497], [-2.581, 6.901, -6.629], [-2.209, 11.605, -6.528], [-6.928, 6.961, -6.604], [2.32, 9.278, -4.92], [-2.32, 4.639, -4.92], [-2.32, 9.278, -4.92], [-6.959, 4.639, -4.92], [-6.959, 9.278, -4.92], [-4.639, 9.278, -3.28], [0.0, 0.0, -3.28], [0.0, 4.639, -3.28], [0.0, 9.278, -3.28], [-4.639, 4.639, -3.28], [-4.639, 11.598, -1.64], [0.0, 2.32, -1.64], [0.0, 6.959, -1.64], [0.0, 11.598, -1.64], [-4.639, 6.959, -1.64], [-2.32, 6.959, 0.0], [-2.32, 11.598, 0.0], [-6.959, 6.959, 0.0], [2.32, 6.959, 0.0], [-2.32, 2.32, 0.0], [-2.32, 9.278, 1.64], [-6.959, 4.639, 1.64], [-6.959, 9.278, 1.64], [2.32, 9.278, 1.64], [-2.32, 4.639, 1.64], [0.0, 4.639, 3.28], [0.0, 9.278, 3.28], [-4.639, 4.639, 3.28], [-4.639, 9.278, 3.28], [0.0, 0.0, 3.28], [0.0, 6.959, 4.92], [0.0, 11.598, 4.92], [-4.639, 6.959, 4.92], [-4.639, 11.598, 4.92], [0.0, 2.32, 4.92], [-6.968, 7.216, 6.462], [2.299, 7.013, 6.646], [-2.32, 2.361, 6.638], [-2.318, 6.915, 6.57], [-2.322, 11.326, 6.479], [-6.878, 4.637, 7.754], [-1.901, 4.655, 8.164], [1.992, 4.686, 8.273], [-2.03, 9.21, 8.297], [2.258, 9.269, 8.598], [-4.658, 9.256, 8.757], [-4.478, 4.451, 9.154], [0.254, -0.015, 9.457], [1.953, 8.948, 11.636], [-4.219, 4.27, 11.781], [-4.289, 12.053, 11.877], [0.498, 5.945, 11.896], [-1.255, 2.691, 11.921], [-2.692, 7.234, 11.925], [-0.91, 10.539, 11.93], [-7.177, 5.781, 11.923], [-5.696, 8.885, 11.938], [-1.85, 8.914, 13.63], [-0.327, 4.286, 13.641], [0.442, 1.959, 13.648], [-2.622, 11.25, 13.634], [2.0, 5.058, 13.682], [-1.089, 6.595, 13.707], [-8.055, 4.273, 13.69], [3.507, 8.16, 13.702], [-4.947, 10.464, 13.707], [-4.166, 8.13, 13.721], [-1.891, 1.158, 13.733], [1.242, 7.411, 13.722], [-6.503, 7.358, 13.723], [0.495, 9.683, 13.75], [-2.665, 3.516, 13.777], [-3.418, 5.791, 13.797], [-4.932, 2.75, 13.809], [-5.715, 5.027, 13.808], [-3.404, 9.694, 15.392], [-0.327, 0.406, 15.389], [1.225, 3.509, 15.39], [-0.312, 8.147, 15.395], [2.776, 6.604, 15.398], [-1.852, 5.048, 15.419], [-6.513, 3.494, 15.424], [-4.955, 6.597, 15.425], [-3.396, 1.948, 15.428], [0.449, 5.797, 15.412], [-4.155, 12.0, 15.414], [-5.733, 8.923, 15.419], [-1.03, 2.738, 15.42], [-2.602, 7.42, 15.433], [-1.156, 10.423, 15.419], [-7.342, 5.841, 15.431], [2.019, 8.906, 15.443], [-4.174, 4.276, 15.473], [0.454, 9.689, 17.131], [3.558, 8.137, 17.146], [-2.64, 11.231, 17.168], [-1.081, 6.598, 17.143], [2.004, 5.051, 17.137], [-4.181, 8.148, 17.138], [-2.625, 3.498, 17.148], [0.453, 1.96, 17.182], [-5.739, 5.056, 17.138], [-1.858, 8.917, 17.186], [1.232, 7.362, 17.138], [-4.956, 10.464, 17.136], [-3.401, 5.835, 17.147], [-0.313, 4.277, 17.16], [-6.502, 7.373, 17.136], [-4.963, 2.717, 17.138], [-1.856, 1.188, 17.143], [-8.053, 4.275, 17.145], [-1.075, 10.468, 18.895], [2.001, 8.921, 18.874], [-4.184, 12.003, 18.89], [-2.638, 7.366, 18.888], [0.464, 5.822, 18.883], [-5.726, 8.92, 18.881], [-4.184, 4.271, 18.874], [-1.098, 2.732, 18.897], [-7.264, 5.822, 18.883], [-0.313, 8.142, 18.89], [2.778, 6.595, 18.887], [-3.408, 9.689, 18.894], [-1.858, 5.053, 18.888], [1.233, 3.506, 18.889], [-4.954, 6.599, 18.888], [-3.408, 1.954, 18.892], [-0.315, 0.41, 18.89], [-6.502, 3.501, 18.888], [0.46, 9.686, 20.631], [3.548, 8.142, 20.618], [-2.63, 11.234, 20.632], [-1.085, 6.598, 20.619], [2.007, 5.052, 20.627], [-4.18, 8.142, 20.626], [-2.637, 3.505, 20.62], [0.461, 1.958, 20.617], [-5.725, 5.049, 20.614], [-1.859, 8.917, 20.627], [1.234, 7.37, 20.609], [-4.952, 10.459, 20.632], [-3.407, 5.821, 20.617], [-0.311, 4.283, 20.628], [-6.498, 7.37, 20.619], [-4.953, 2.729, 20.629], [-1.866, 1.177, 20.628], [-8.044, 4.278, 20.616], [-1.079, 10.454, 22.379], [1.99, 8.89, 22.368], [-4.177, 12.02, 22.354], [-2.623, 7.366, 22.36], [0.468, 5.851, 22.366], [-5.73, 8.905, 22.368], [-4.187, 4.279, 22.354], [-1.087, 2.732, 22.346], [-7.266, 5.825, 22.354], [-0.313, 8.138, 22.371], [2.777, 6.597, 22.356], [-3.403, 9.683, 22.359], [-1.863, 5.054, 22.352], [1.231, 3.508, 22.348], [-4.946, 6.593, 22.356], [-3.41, 1.958, 22.354], [-0.316, 0.412, 22.345], [-6.494, 3.503, 22.358], [0.475, 9.684, 24.119], [3.546, 8.146, 24.086], [-2.636, 11.231, 24.094], [-1.084, 6.584, 24.113], [1.993, 5.064, 24.099], [-4.163, 8.129, 24.102], [-2.637, 3.508, 24.085], [0.456, 1.961, 24.086], [-5.724, 5.056, 24.104], [-1.859, 8.891, 24.12], [1.23, 7.371, 24.184], [-4.949, 10.466, 24.074], [-3.402, 5.815, 24.087], [-0.326, 4.276, 24.071], [-6.5, 7.367, 24.101], [-4.947, 2.744, 24.109], [-1.863, 1.195, 24.067], [-8.041, 4.278, 24.086]]}}], "notes_on_the_results": {"notes": ["in cell 1 the two interfaces together are rich in the semiconductor's anions, as the search could choose among a face's endings and add atoms; a real contact with fewer to draw on could have another barrier", "the search could add or remove atoms at the chemical potentials given, as if from a reservoir, and the interface energy includes what that gained; had the two crystals been their only source, with pure elements left over, the same cells would give 1.94 J/m², or less if those elements reacted in turn", "the calculated gap is 0.2 to 0.4 eV narrower than the measured one"]}, "run_times": ["structure search with the learned potential PET-MAD, 3 runs (101 to 239 atoms): 551 to 1,018 s each on 16 vCPUs (AMD EPYC, Intel Xeon).", "r²SCAN relaxation in our DFT code (239 atoms): 542 s on 60 vCPUs (Intel Xeon).", "r²SCAN single point in our DFT code (239 atoms): 6,225 s on 60 vCPUs (AMD EPYC)."]}